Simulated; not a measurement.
{"material": "monolayer GaS on WSi₂(110)", "family": "contacts to monolayer semiconductors", "design": {"channel": "GaS", "contact": "WSi2", "face": null}, "system": "monolayer GaS on WSi₂(110)", "channel": "GaS", "contact": "WSi₂", "contact_structure": "C11b", "contact_face": "(110)", "method": "One unstrained sheet on a slab of the contact, relaxed in r²SCAN+rVV10 by our DFT code, with 0.1 eV of Gaussian smearing, from a structure that the learned potential PET-MAD had chosen and relaxed. The free sheet's HSE06 band edges, with spin–orbit shifts from r²SCAN in VASP, are placed by the electrostatic potential at the sheet's innermost atoms. The values are the cells' weighted mean.", "check_against_measurements": {"summary": "Against published spectra of 18 monolayers on clean conductors (such as those of Bruix et al.), hole barriers were 0.20 eV off (root mean square, and 0.64 at worst), and the change from one channel to another 0.13 eV off, while three monolayer transistors' electron barriers (Xing et al. and Liu et al.) were 0.16 to 0.63 eV under the calculated ones. The change from one contact to another is much less sure: in those spectra it was 0.23 eV off, no better than predicting no change (0.20), and in devices, mostly of thicker flakes that were calculated as one sheet, it was 0.34 eV off against 0.42, a gain that rests on one laboratory's series, with only 5 of 14 large calculated changes measured at half their size or more. One more measured contact gave no result, as its relaxation didn't settle. A later comparison, with one spectrum each of MoSSe, WSSe, PtTe₂, phosphorene, arsenene and PbI₂ (such as that of Sakano et al.), was worse: their hole barriers were 0.38 eV off (0.73 for phosphorene), and a change of channel 0.41 eV, against 0.73 for predicting none. Beyond those, only the dichalcogenides of Mo and W, PtSe₂, InSe and GaSe were compared. The other properties, the metallic compounds and most of the other contacts weren't.", "properties": {"electron barrier": {"bar": "missed, with an error of 0.23 eV in a change of contact in spectra, against 0.20 for predicting no change, though it met the bar in devices and, over all the spectra, for a change of channel", "least_change_taken_as_resolved": "0.45 eV"}, "hole barrier": {"bar": "missed, with an error of 0.23 eV in a change of contact in spectra, against 0.20 for predicting no change, though it met the bar in devices and, over all the spectra, for a change of channel", "least_change_taken_as_resolved": "0.45 eV"}}, "failed": {"a barrier's change between two contacts, against spectra": "an error in a change of 0.23 eV, against a bar of 0.40 and 0.20 for predicting no change, though it beat that against devices"}}, "limits": "This is an ideal, clean and static contact to an undoped sheet, unlike a metal that is evaporated straight onto one. The free sheet's edges are moved rigidly, which leaves out the contact's screening of the gap and the mixing of their states. Barriers read from transistors can be far lower. Only pure Fe, Co and Ni have spin, and no charge density wave is looked for, though a contact's free top layer can relax into one. The sheet can shift one thin slab's work function by up to about 0.3 eV.", "caution": "Some of these results are doubtful; see the notes after them.", "definitions": "The electron barrier is the sheet's conduction edge less the Fermi level, and the hole barrier the Fermi level less its valence edge. The spacing is between the two facing planes of atoms. The work of separation parts the two without letting either relax.", "free_sheet": {"structure": "GaSe type", "lattice_A": [3.576, 3.576], "ionisation_energy_eV": 6.808, "electron_affinity_eV": 3.534}, "values": {"electron_barrier_eV": 0.639, "hole_barrier_eV": 2.635, "work_function_of_slab_underside_eV": 4.341, "vacuum_level_change_on_adding_sheet_eV": -0.166, "rigid_work_of_separation_J_per_m2": 0.617, "spacing_between_outer_planes_A": 2.819}, "cells": [{"contact_thickness": "4 planes", "contact_strains": [0.0402, 0.0327], "area_A2": 132.89, "weight": 0.5, "values": {"electron_barrier_eV": 0.663, "hole_barrier_eV": 2.611, "work_function_of_slab_underside_eV": 4.37, "vacuum_level_change_on_adding_sheet_eV": -0.17, "rigid_work_of_separation_J_per_m2": 0.596, "spacing_between_outer_planes_A": 2.83}, "largest_force_eV_per_A": 0.037, "structure_from_learned_potential": {"cell_A": [[0.0, 12.387, 0.0], [-10.728, -6.194, 0.0], [0.0, 0.0, 28.262]], "symbols": ["Ga", "Ga", "S", "S", "Ga", "Ga", "S", "S", "Ga", "Ga", "S", "S", "Ga", "Ga", "S", "S", "Ga", "Ga", "S", "S", "Ga", "Ga", "S", "S", "Ga", "Ga", "S", "S", "Ga", "Ga", "S", "S", "Ga", "Ga", "S", "S", "Ga", "Ga", "S", "S", "Ga", "Ga", "S", "S", "Ga", "Ga", "S", "S", "W", "W", "W", "W", "W", "W", "W", "Si", "Si", "Si", "Si", "Si", "Si", "Si", "Si", "Si", "Si", "Si", "Si", "Si", "Si", "W", "W", "W", "W", "W", "W", "W", "Si", "Si", "Si", "Si", "Si", "Si", "Si", "Si", "Si", "Si", "Si", "Si", "Si", "Si", "W", "W", "W", "W", "W", "W", "W", "Si", "Si", "Si", "Si", "Si", "Si", "Si", "Si", "Si", "Si", "Si", "Si", "Si", "Si", "W", "W", "W", "W", "W", "W", "W", "Si", "Si", "Si", "Si", "Si", "Si", "Si", "Si", "Si", "Si", "Si", "Si", "Si", "Si"], "positions_A": [[-9.117, -2.585, 20.107], [-9.107, -2.547, 17.671], [-9.166, -0.507, 21.163], [-9.147, -0.487, 16.634], [-5.547, -2.597, 19.891], [-5.501, -2.564, 17.363], [-5.57, -0.604, 21.143], [-5.495, -0.381, 16.551], [-7.341, 0.514, 20.128], [-7.336, 0.521, 17.7], [-7.328, 2.59, 21.189], [-7.383, 2.556, 16.585], [-9.118, 3.627, 20.116], [-9.117, 3.645, 17.683], [-9.053, 5.71, 21.152], [-9.274, 5.699, 16.525], [-3.759, 0.503, 20.195], [-3.738, 0.507, 17.781], [-3.8, 2.602, 21.205], [-3.767, 2.541, 16.646], [-5.57, 3.61, 20.044], [-5.592, 3.609, 17.596], [-5.554, 5.737, 20.951], [-5.707, 5.591, 16.212], [-7.361, 6.751, 19.888], [-7.399, 6.819, 17.349], [-7.288, 8.76, 21.059], [-7.399, 9.007, 16.212], [-0.207, 0.498, 20.209], [-0.212, 0.509, 17.797], [-0.184, 2.599, 21.228], [-0.163, 2.541, 16.706], [-1.986, 3.608, 20.137], [-1.983, 3.57, 17.704], [-2.068, 5.716, 21.102], [-1.886, 5.436, 16.283], [-3.763, 6.672, 19.787], [-3.75, 6.615, 17.211], [-3.797, 8.704, 20.956], [-3.6, 8.777, 16.204], [-0.242, 6.688, 20.059], [-0.265, 6.661, 17.602], [-0.204, 8.767, 21.129], [-0.131, 8.759, 16.591], [-1.981, 9.808, 20.042], [-1.948, 9.795, 17.597], [-1.988, 11.815, 21.262], [-1.974, 11.905, 16.646], [0.034, -0.012, 13.623], [-1.548, 4.496, 13.68], [-4.611, 0.868, 13.624], [-7.646, -2.723, 13.695], [-3.114, 8.851, 13.696], [-6.093, 5.327, 13.699], [-9.203, 1.772, 13.609], [-8.157, 7.022, 13.652], [-9.678, -0.895, 13.72], [-1.987, 1.787, 13.724], [-5.106, -1.74, 13.66], [-0.492, 9.787, 13.701], [-3.554, 6.22, 13.632], [-6.585, 2.643, 13.723], [-5.639, 7.941, 13.654], [-7.212, -0.016, 13.707], [-10.252, -3.551, 13.726], [-2.609, -0.864, 13.734], [-8.681, 4.352, 13.685], [-1.033, 7.154, 13.672], [-4.09, 3.494, 13.698], [-9.962, 3.982, 11.452], [-0.766, 2.212, 11.452], [-3.831, -1.327, 11.452], [-6.896, 7.521, 11.452], [-2.299, 6.636, 11.452], [-5.364, 3.097, 11.452], [-8.429, -0.442, 11.452], [-7.396, 4.87, 11.493], [-8.929, -3.093, 11.493], [-1.266, -0.439, 11.493], [-4.331, 8.41, 11.493], [-10.461, 1.331, 11.493], [-2.799, 3.985, 11.493], [-5.864, 0.446, 11.493], [-4.864, 5.748, 11.493], [-6.396, -2.216, 11.493], [-9.462, 6.632, 11.493], [-1.799, 9.287, 11.493], [-7.929, 2.208, 11.493], [-0.266, 4.863, 11.493], [-3.332, 1.323, 11.493], [-9.195, 1.77, 9.28], [0.0, 0.0, 9.28], [-3.065, 8.848, 9.28], [-6.13, 5.309, 9.28], [-1.532, 4.424, 9.28], [-4.598, 0.885, 9.28], [-7.663, -2.654, 9.28], [-6.63, 2.658, 9.224], [-8.163, 7.082, 9.224], [-0.5, 9.737, 9.224], [-3.565, 6.198, 9.224], [-9.695, -0.881, 9.224], [-2.032, 1.773, 9.224], [-5.098, -1.766, 9.224], [-4.098, 3.536, 9.224], [-5.63, 7.96, 9.224], [-8.695, 4.42, 9.224], [-1.033, 7.075, 9.224], [-7.163, -0.004, 9.224], [-10.228, -3.543, 9.224], [-2.565, -0.889, 9.224], [-8.429, -0.442, 7.12], [-9.962, 3.982, 7.12], [-2.299, 6.636, 7.12], [-5.364, 3.097, 7.12], [-0.766, 2.212, 7.12], [-3.831, -1.327, 7.12], [-6.896, 7.521, 7.12], [-5.864, 0.446, 7.0], [-7.396, 4.87, 7.0], [-10.461, 1.331, 7.0], [-2.799, 3.985, 7.0], [-8.929, -3.093, 7.0], [-1.266, -0.439, 7.0], [-4.331, 8.41, 7.0], [-3.332, 1.323, 7.0], [-4.864, 5.748, 7.0], [-7.929, 2.208, 7.0], [-0.266, 4.863, 7.0], [-6.396, -2.216, 7.0], [-9.462, 6.632, 7.0], [-1.799, 9.287, 7.0]]}, "structure_after_dft": {"cell_A": [[0.0, 12.387, 0.0], [-10.728, -6.194, 0.0], [0.0, 0.0, 28.262]], "symbols": ["Ga", "Ga", "S", "S", "Ga", "Ga", "S", "S", "Ga", "Ga", "S", "S", "Ga", "Ga", "S", "S", "Ga", "Ga", "S", "S", "Ga", "Ga", "S", "S", "Ga", "Ga", "S", "S", "Ga", "Ga", "S", "S", "Ga", "Ga", "S", "S", "Ga", "Ga", "S", "S", "Ga", "Ga", "S", "S", "Ga", "Ga", "S", "S", "W", "W", "W", "W", "W", "W", "W", "Si", "Si", "Si", "Si", "Si", "Si", "Si", "Si", "Si", "Si", "Si", "Si", "Si", "Si", "W", "W", "W", "W", "W", "W", "W", "Si", "Si", "Si", "Si", "Si", "Si", "Si", "Si", "Si", "Si", "Si", "Si", "Si", "Si", "W", "W", "W", "W", "W", "W", "W", "Si", "Si", "Si", "Si", "Si", "Si", "Si", "Si", "Si", "Si", "Si", "Si", "Si", "Si", "W", "W", "W", "W", "W", "W", "W", "Si", "Si", "Si", "Si", "Si", "Si", "Si", "Si", "Si", "Si", "Si", "Si", "Si", "Si"], "positions_A": [[-9.117, -2.584, 20.16], [-9.077, -2.573, 17.743], [-9.166, -0.505, 21.206], [-9.149, -0.516, 16.69], [-5.546, -2.607, 19.885], [-5.508, -2.561, 17.387], [-5.57, -0.605, 21.111], [-5.525, -0.375, 16.562], [-7.364, 0.513, 20.142], [-7.351, 0.532, 17.721], [-7.33, 2.594, 21.179], [-7.393, 2.556, 16.586], [-9.121, 3.618, 20.105], [-9.144, 3.621, 17.679], [-9.042, 5.711, 21.109], [-9.263, 5.693, 16.558], [-3.765, 0.508, 20.172], [-3.742, 0.514, 17.758], [-3.812, 2.594, 21.193], [-3.736, 2.558, 16.669], [-5.573, 3.609, 20.032], [-5.583, 3.62, 17.591], [-5.554, 5.732, 20.94], [-5.683, 5.595, 16.237], [-7.343, 6.77, 19.874], [-7.377, 6.805, 17.371], [-7.272, 8.756, 21.078], [-7.402, 8.967, 16.272], [-0.21, 0.504, 20.212], [-0.216, 0.507, 17.804], [-0.184, 2.584, 21.257], [-0.142, 2.551, 16.746], [-1.978, 3.603, 20.171], [-1.944, 3.588, 17.755], [-2.083, 5.714, 21.124], [-1.871, 5.45, 16.342], [-3.756, 6.67, 19.784], [-3.74, 6.619, 17.243], [-3.795, 8.696, 20.956], [-3.64, 8.774, 16.248], [-0.244, 6.691, 20.114], [-0.254, 6.63, 17.68], [-0.204, 8.783, 21.147], [-0.173, 8.72, 16.631], [-1.984, 9.811, 20.053], [-1.982, 9.795, 17.617], [-1.999, 11.824, 21.246], [-1.972, 11.895, 16.636], [0.032, -0.015, 13.6], [-1.544, 4.495, 13.658], [-4.615, 0.869, 13.599], [-7.649, -2.723, 13.679], [-3.119, 8.845, 13.677], [-6.092, 5.326, 13.681], [-9.198, 1.784, 13.585], [-8.129, 7.029, 13.67], [-9.657, -0.856, 13.73], [-1.941, 1.796, 13.756], [-5.098, -1.728, 13.672], [-0.434, 9.78, 13.714], [-3.534, 6.22, 13.659], [-6.558, 2.672, 13.738], [-5.657, 7.94, 13.66], [-7.245, -0.027, 13.736], [-10.276, -3.564, 13.73], [-2.653, -0.897, 13.747], [-8.719, 4.364, 13.695], [-1.07, 7.146, 13.69], [-4.111, 3.474, 13.707], [-9.962, 3.982, 11.451], [-0.766, 2.212, 11.451], [-3.831, -1.327, 11.451], [-6.896, 7.521, 11.451], [-2.299, 6.636, 11.451], [-5.364, 3.097, 11.451], [-8.429, -0.442, 11.451], [-7.396, 4.87, 11.494], [-8.929, -3.093, 11.494], [-1.266, -0.439, 11.494], [-4.331, 8.41, 11.494], [-10.461, 1.331, 11.494], [-2.799, 3.985, 11.494], [-5.864, 0.446, 11.494], [-4.864, 5.748, 11.494], [-6.396, -2.216, 11.494], [-9.462, 6.632, 11.494], [-1.799, 9.287, 11.494], [-7.929, 2.208, 11.494], [-0.266, 4.863, 11.494], [-3.332, 1.323, 11.494], [-9.195, 1.77, 9.25], [0.0, 0.0, 9.25], [-3.065, 8.848, 9.25], [-6.13, 5.309, 9.25], [-1.532, 4.424, 9.25], [-4.598, 0.885, 9.25], [-7.663, -2.654, 9.25], [-6.63, 2.658, 9.214], [-8.163, 7.082, 9.214], [-0.5, 9.737, 9.214], [-3.565, 6.198, 9.214], [-9.695, -0.881, 9.214], [-2.032, 1.773, 9.214], [-5.098, -1.766, 9.214], [-4.098, 3.536, 9.214], [-5.63, 7.96, 9.214], [-8.695, 4.42, 9.214], [-1.033, 7.075, 9.214], [-7.163, -0.004, 9.214], [-10.228, -3.543, 9.214], [-2.565, -0.889, 9.214], [-8.429, -0.442, 7.115], [-9.962, 3.982, 7.115], [-2.299, 6.636, 7.115], [-5.364, 3.097, 7.115], [-0.766, 2.212, 7.115], [-3.831, -1.327, 7.115], [-6.896, 7.521, 7.115], [-5.864, 0.446, 6.975], [-7.396, 4.87, 6.975], [-10.461, 1.331, 6.975], [-2.799, 3.985, 6.975], [-8.929, -3.093, 6.975], [-1.266, -0.439, 6.975], [-4.331, 8.41, 6.975], [-3.332, 1.323, 6.975], [-4.864, 5.748, 6.975], [-7.929, 2.208, 6.975], [-0.266, 4.863, 6.975], [-6.396, -2.216, 6.975], [-9.462, 6.632, 6.975], [-1.799, 9.287, 6.975]]}}, {"contact_thickness": "5 planes", "contact_strains": [0.0402, 0.0327], "area_A2": 132.89, "weight": 0.5, "values": {"electron_barrier_eV": 0.615, "hole_barrier_eV": 2.659, "work_function_of_slab_underside_eV": 4.312, "vacuum_level_change_on_adding_sheet_eV": -0.161, "rigid_work_of_separation_J_per_m2": 0.638, "spacing_between_outer_planes_A": 2.808}, "largest_force_eV_per_A": 0.024, "structure_from_learned_potential": {"cell_A": [[0.0, 12.387, 0.0], [-10.728, -6.194, 0.0], [0.0, 0.0, 30.51]], "symbols": ["Ga", "Ga", "S", "S", "Ga", "Ga", "S", "S", "Ga", "Ga", "S", "S", "Ga", "Ga", "S", "S", "Ga", "Ga", "S", "S", "Ga", "Ga", "S", "S", "Ga", "Ga", "S", "S", "Ga", "Ga", "S", "S", "Ga", "Ga", "S", "S", "Ga", "Ga", "S", "S", "Ga", "Ga", "S", "S", "Ga", "Ga", "S", "S", "W", "W", "W", "W", "W", "W", "W", "Si", "Si", "Si", "Si", "Si", "Si", "Si", "Si", "Si", "Si", "Si", "Si", "Si", "Si", "W", "W", "W", "W", "W", "W", "W", "Si", "Si", "Si", "Si", "Si", "Si", "Si", "Si", "Si", "Si", "Si", "Si", "Si", "Si", "W", "W", "W", "W", "W", "W", "W", "Si", "Si", "Si", "Si", "Si", "Si", "Si", "Si", "Si", "Si", "Si", "Si", "Si", "Si", "W", "W", "W", "W", "W", "W", "W", "Si", "Si", "Si", "Si", "Si", "Si", "Si", "Si", "Si", "Si", "Si", "Si", "Si", "Si", "W", "W", "W", "W", "W", "W", "W", "Si", "Si", "Si", "Si", "Si", "Si", "Si", "Si", "Si", "Si", "Si", "Si", "Si", "Si"], "positions_A": [[-12.952, 2.314, 22.449], [-12.931, 2.315, 20.034], [-12.987, 4.413, 23.462], [-12.954, 4.357, 18.914], [-9.397, 2.309, 22.459], [-9.405, 2.319, 20.046], [-9.37, 4.408, 23.482], [-9.358, 4.355, 18.96], [-11.171, 5.423, 22.4], [-11.171, 5.384, 19.972], [-11.261, 7.531, 23.361], [-11.09, 7.255, 18.564], [-12.961, 8.483, 22.049], [-12.956, 8.419, 19.48], [-12.992, 10.514, 23.215], [-12.796, 10.568, 18.456], [-7.576, 5.416, 22.36], [-7.569, 5.454, 19.925], [-7.631, 7.495, 23.411], [-7.614, 7.516, 18.89], [-9.436, 8.498, 22.312], [-9.461, 8.474, 19.86], [-9.396, 10.576, 23.382], [-9.33, 10.569, 18.843], [-11.177, 11.612, 22.297], [-11.149, 11.596, 19.852], [-11.178, 13.624, 23.51], [-11.168, 13.708, 18.901], [-4.01, 5.406, 22.143], [-3.965, 5.434, 19.614], [-4.031, 7.397, 23.4], [-3.957, 7.618, 18.798], [-5.801, 8.514, 22.384], [-5.797, 8.518, 19.955], [-5.792, 10.592, 23.441], [-5.84, 10.556, 18.847], [-7.583, 11.63, 22.365], [-7.583, 11.644, 19.934], [-7.516, 13.714, 23.4], [-7.734, 13.702, 18.784], [-4.032, 11.622, 22.31], [-4.055, 11.617, 19.862], [-4.018, 13.745, 23.221], [-4.174, 13.587, 18.463], [-5.82, 14.756, 22.143], [-5.859, 14.82, 19.607], [-5.75, 16.764, 23.315], [-5.866, 17.002, 18.467], [-0.014, 0.065, 15.914], [-1.58, 4.427, 15.939], [-4.561, 0.909, 15.941], [-7.67, -2.652, 15.85], [-3.081, 8.831, 15.865], [-6.114, 5.246, 15.938], [-9.164, 1.761, 15.864], [-8.144, 7.07, 15.974], [-9.68, -0.832, 15.961], [-2.017, 1.794, 15.887], [-5.053, -1.774, 15.985], [-0.457, 9.754, 15.978], [-3.568, 6.225, 15.915], [-6.624, 2.604, 15.91], [-5.678, 7.949, 15.961], [-7.157, -0.067, 15.943], [-10.226, -3.468, 15.926], [-2.565, -0.934, 15.96], [-8.723, 4.409, 15.98], [-1.076, 7.1, 15.989], [-4.108, 3.521, 15.908], [-9.962, 3.982, 13.697], [-0.766, 2.212, 13.697], [-3.831, -1.327, 13.697], [-6.896, 7.521, 13.697], [-2.299, 6.636, 13.697], [-5.364, 3.097, 13.697], [-8.429, -0.442, 13.697], [-7.396, 4.87, 13.741], [-8.929, -3.093, 13.741], [-1.266, -0.439, 13.741], [-4.331, 8.41, 13.741], [-10.461, 1.331, 13.741], [-2.799, 3.985, 13.741], [-5.864, 0.446, 13.741], [-4.864, 5.748, 13.741], [-6.396, -2.216, 13.741], [-9.462, 6.632, 13.741], [-1.799, 9.287, 13.741], [-7.929, 2.208, 13.741], [-0.266, 4.863, 13.741], [-3.332, 1.323, 13.741], [-9.195, 1.77, 11.495], [0.0, 0.0, 11.495], [-3.065, 8.848, 11.495], [-6.13, 5.309, 11.495], [-1.532, 4.424, 11.495], [-4.598, 0.885, 11.495], [-7.663, -2.654, 11.495], [-6.63, 2.658, 11.482], [-8.163, 7.082, 11.482], [-0.5, 9.737, 11.482], [-3.565, 6.198, 11.482], [-9.695, -0.881, 11.482], [-2.032, 1.773, 11.482], [-5.098, -1.766, 11.482], [-4.098, 3.536, 11.482], [-5.63, 7.96, 11.482], [-8.695, 4.42, 11.482], [-1.033, 7.075, 11.482], [-7.163, -0.004, 11.482], [-10.228, -3.543, 11.482], [-2.565, -0.889, 11.482], [-8.429, -0.442, 9.286], [-9.962, 3.982, 9.286], [-2.299, 6.636, 9.286], [-5.364, 3.097, 9.286], [-0.766, 2.212, 9.286], [-3.831, -1.327, 9.286], [-6.896, 7.521, 9.286], [-5.864, 0.446, 9.234], [-7.396, 4.87, 9.234], [-10.461, 1.331, 9.234], [-2.799, 3.985, 9.234], [-8.929, -3.093, 9.234], [-1.266, -0.439, 9.234], [-4.331, 8.41, 9.234], [-3.332, 1.323, 9.234], [-4.864, 5.748, 9.234], [-7.929, 2.208, 9.234], [-0.266, 4.863, 9.234], [-6.396, -2.216, 9.234], [-9.462, 6.632, 9.234], [-1.799, 9.287, 9.234], [-7.663, -2.654, 7.131], [-9.195, 1.77, 7.131], [-1.532, 4.424, 7.131], [-4.598, 0.885, 7.131], [0.0, 0.0, 7.131], [-3.065, 8.848, 7.131], [-6.13, 5.309, 7.131], [-5.098, -1.766, 7.0], [-6.63, 2.658, 7.0], [-9.695, -0.881, 7.0], [-2.032, 1.773, 7.0], [-8.163, 7.082, 7.0], [-0.5, 9.737, 7.0], [-3.565, 6.198, 7.0], [-2.565, -0.889, 7.0], [-4.098, 3.536, 7.0], [-7.163, -0.004, 7.0], [-10.228, -3.543, 7.0], [-5.63, 7.96, 7.0], [-8.695, 4.42, 7.0], [-1.033, 7.075, 7.0]]}, "structure_after_dft": {"cell_A": [[0.0, 12.387, 0.0], [-10.728, -6.194, 0.0], [0.0, 0.0, 30.51]], "symbols": ["Ga", "Ga", "S", "S", "Ga", "Ga", "S", "S", "Ga", "Ga", "S", "S", "Ga", "Ga", "S", "S", "Ga", "Ga", "S", "S", "Ga", "Ga", "S", "S", "Ga", "Ga", "S", "S", "Ga", "Ga", "S", "S", "Ga", "Ga", "S", "S", "Ga", "Ga", "S", "S", "Ga", "Ga", "S", "S", "Ga", "Ga", "S", "S", "W", "W", "W", "W", "W", "W", "W", "Si", "Si", "Si", "Si", "Si", "Si", "Si", "Si", "Si", "Si", "Si", "Si", "Si", "Si", "W", "W", "W", "W", "W", "W", "W", "Si", "Si", "Si", "Si", "Si", "Si", "Si", "Si", "Si", "Si", "Si", "Si", "Si", "Si", "W", "W", "W", "W", "W", "W", "W", "Si", "Si", "Si", "Si", "Si", "Si", "Si", "Si", "Si", "Si", "Si", "Si", "Si", "Si", "W", "W", "W", "W", "W", "W", "W", "Si", "Si", "Si", "Si", "Si", "Si", "Si", "Si", "Si", "Si", "Si", "Si", "Si", "Si", "W", "W", "W", "W", "W", "W", "W", "Si", "Si", "Si", "Si", "Si", "Si", "Si", "Si", "Si", "Si", "Si", "Si", "Si", "Si"], "positions_A": [[-12.957, 2.316, 22.408], [-12.934, 2.321, 19.994], [-13.003, 4.401, 23.432], [-12.924, 4.369, 18.912], [-9.401, 2.308, 22.446], [-9.41, 2.309, 20.039], [-9.369, 4.387, 23.493], [-9.335, 4.352, 18.981], [-11.165, 5.41, 22.414], [-11.132, 5.393, 19.999], [-11.272, 7.522, 23.36], [-11.061, 7.245, 18.574], [-12.947, 8.472, 22.014], [-12.93, 8.411, 19.474], [-12.989, 10.502, 23.18], [-12.827, 10.567, 18.484], [-7.581, 5.416, 22.388], [-7.54, 5.424, 19.971], [-7.627, 7.494, 23.436], [-7.611, 7.483, 18.919], [-9.433, 8.499, 22.347], [-9.445, 8.43, 19.913], [-9.392, 10.591, 23.38], [-9.365, 10.521, 18.861], [-11.173, 11.618, 22.288], [-11.174, 11.595, 19.854], [-11.191, 13.63, 23.48], [-11.167, 13.696, 18.874], [-4.008, 5.399, 22.105], [-3.968, 5.444, 19.604], [-4.033, 7.393, 23.343], [-3.977, 7.635, 18.772], [-5.825, 8.511, 22.369], [-5.809, 8.529, 19.947], [-5.795, 10.591, 23.409], [-5.857, 10.554, 18.819], [-7.584, 11.618, 22.333], [-7.612, 11.621, 19.906], [-7.502, 13.711, 23.339], [-7.743, 13.692, 18.772], [-4.036, 11.608, 22.269], [-4.049, 11.616, 19.831], [-4.019, 13.734, 23.17], [-4.155, 13.584, 18.473], [-5.808, 14.769, 22.095], [-5.85, 14.803, 19.591], [-5.733, 16.756, 23.298], [-5.865, 16.967, 18.495], [-0.01, 0.07, 15.912], [-1.589, 4.425, 15.931], [-4.558, 0.902, 15.933], [-7.67, -2.64, 15.84], [-3.087, 8.827, 15.855], [-6.117, 5.244, 15.933], [-9.155, 1.758, 15.859], [-8.124, 7.102, 15.983], [-9.628, -0.836, 15.963], [-1.999, 1.796, 15.913], [-5.025, -1.749, 15.988], [-0.409, 9.762, 16.003], [-3.566, 6.233, 15.918], [-6.594, 2.611, 15.921], [-5.713, 7.937, 15.979], [-7.183, -0.06, 15.94], [-10.268, -3.474, 15.939], [-2.582, -0.954, 15.964], [-8.746, 4.406, 15.986], [-1.12, 7.068, 15.994], [-4.126, 3.517, 15.912], [-9.962, 3.982, 13.704], [-0.766, 2.212, 13.704], [-3.831, -1.327, 13.704], [-6.896, 7.521, 13.704], [-2.299, 6.636, 13.704], [-5.364, 3.097, 13.704], [-8.429, -0.442, 13.704], [-7.396, 4.87, 13.753], [-8.929, -3.093, 13.753], [-1.266, -0.439, 13.753], [-4.331, 8.41, 13.753], [-10.461, 1.331, 13.753], [-2.799, 3.985, 13.753], [-5.864, 0.446, 13.753], [-4.864, 5.748, 13.753], [-6.396, -2.216, 13.753], [-9.462, 6.632, 13.753], [-1.799, 9.287, 13.753], [-7.929, 2.208, 13.753], [-0.266, 4.863, 13.753], [-3.332, 1.323, 13.753], [-9.195, 1.77, 11.494], [0.0, 0.0, 11.494], [-3.065, 8.848, 11.494], [-6.13, 5.309, 11.494], [-1.532, 4.424, 11.494], [-4.598, 0.885, 11.494], [-7.663, -2.654, 11.494], [-6.63, 2.658, 11.485], [-8.163, 7.082, 11.485], [-0.5, 9.737, 11.485], [-3.565, 6.198, 11.485], [-9.695, -0.881, 11.485], [-2.032, 1.773, 11.485], [-5.098, -1.766, 11.485], [-4.098, 3.536, 11.485], [-5.63, 7.96, 11.485], [-8.695, 4.42, 11.485], [-1.033, 7.075, 11.485], [-7.163, -0.004, 11.485], [-10.228, -3.543, 11.485], [-2.565, -0.889, 11.485], [-8.429, -0.442, 9.266], [-9.962, 3.982, 9.266], [-2.299, 6.636, 9.266], [-5.364, 3.097, 9.266], [-0.766, 2.212, 9.266], [-3.831, -1.327, 9.266], [-6.896, 7.521, 9.266], [-5.864, 0.446, 9.235], [-7.396, 4.87, 9.235], [-10.461, 1.331, 9.235], [-2.799, 3.985, 9.235], [-8.929, -3.093, 9.235], [-1.266, -0.439, 9.235], [-4.331, 8.41, 9.235], [-3.332, 1.323, 9.235], [-4.864, 5.748, 9.235], [-7.929, 2.208, 9.235], [-0.266, 4.863, 9.235], [-6.396, -2.216, 9.235], [-9.462, 6.632, 9.235], [-1.799, 9.287, 9.235], [-7.663, -2.654, 7.143], [-9.195, 1.77, 7.143], [-1.532, 4.424, 7.143], [-4.598, 0.885, 7.143], [0.0, 0.0, 7.143], [-3.065, 8.848, 7.143], [-6.13, 5.309, 7.143], [-5.098, -1.766, 6.995], [-6.63, 2.658, 6.995], [-9.695, -0.881, 6.995], [-2.032, 1.773, 6.995], [-8.163, 7.082, 6.995], [-0.5, 9.737, 6.995], [-3.565, 6.198, 6.995], [-2.565, -0.889, 6.995], [-4.098, 3.536, 6.995], [-7.163, -0.004, 6.995], [-10.228, -3.543, 6.995], [-5.63, 7.96, 6.995], [-8.695, 4.42, 6.995], [-1.033, 7.075, 6.995]]}}], "notes_on_the_results": {"notes": ["in the first cell, the atoms of the sheet's lowest plane lie from 2.55 to 3.06 Å over the contact's top plane, and the barriers are means over places that differ by up to 0.22 eV", "in the second cell, the atoms of the sheet's lowest plane lie from 2.54 to 3.04 Å over the contact's top plane, and the barriers are means over places that differ by up to 0.21 eV", "some of the sheet's atoms lie about a bond's length from the contact's, so mixed states may lie in its gap"]}, "run_times": ["starting structure from the learned potential PET-MAD, 2 runs (132 to 153 atoms): 86 to 128 s each on 16 vCPUs (AMD EPYC).", "r²SCAN+rVV10 relaxation in our DFT code, 2 runs (132 to 153 atoms): 493 to 568 s each on 60 vCPUs (AMD EPYC, Intel Xeon).", "r²SCAN+rVV10 single point in our DFT code, 2 runs (132 to 153 atoms): 172 to 211 s each on 60 vCPUs (AMD EPYC, Intel Xeon).", "r²SCAN+rVV10 single points on the whole and its two parts in our DFT code, 2 runs (132 to 153 atoms): 296 to 312 s each on 60 vCPUs (AMD EPYC)."]}